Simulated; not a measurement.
{"formula": "V2Fe3Co4", "space_group": "C2/m", "property": "magnetocrystalline anisotropy and orbital moments", "method": {"name": "r²SCAN with spin–orbit coupling, in the projected form, by second variation, summed by tetrahedra, without the spins' canting", "program": "dft", "known_error": "On 20 ferromagnetic metals in our tests, given their measured structures and orders, it had the measured easy direction for 16 and the anisotropy constant within a factor of two for 10, but another order can reverse its sign. r²SCAN has no unique form for spins that can tilt. On 60 random magnets with small cells, in the DFT code but with smearing, older PAW data and coarser k-meshes, the spin–orbit part in its multicollinear form, which we trust less, differed from the projected form's by a median of 21%, and had the other sign for 6."}, "notes": ["These values belong to the calculated collinear order, which may well not be the real one, and another order would have others.", "In the calculated order, spins are parallel out to 2.46 Å, and opposed in all of the Fe1–V pairs at 2.48 Å and in all of the Fe2–V pairs at 2.49 Å. An element's sites are numbered as they come in the structure. The real crystal's pattern can be another.", "The anisotropy field is 2K/M, the magnetic hardness is √(K/μ₀M²), and the bound on the energy product is for a coercivity as large as that field.", "The anisotropy is for 0 K, and includes the dipolar energy. We haven't tested the orbital moments against measurements.", "The remaining notes are on the crystal's structure and ground state.", "r²SCAN puts the magnetic metals Cr, Fe and Co too low in energy beside many of their compounds, so one that has been made can seem unstable, most of all where that element is among its competing phases.", "r²SCAN can give a metal moments that are too large, or that the real one lacks, and can choose the wrong order."], "caution": "The crystal's structure or ground state is in some doubt; see the notes after the results.", "values": {"anisotropy_constant_MJ_per_m3": 0.69, "anisotropy_energy_meV_per_magnetic_atom": 0.051, "easy_axis": "b", "hard_axis": "[401]", "direction_is_clear_of_the_k_point_error": true, "anisotropy_field_T": 1.3, "magnetic_hardness_parameter": 0.69, "bound_on_the_energy_product_kJ_per_m3": 359, "spin_magnetisation_T": 1.34, "orbital_moments_μB": {"spins along b": {"V": -0.028, "Fe1": 0.049, "Fe2": 0.05, "Co1": 0.067, "Co2": 0.069}, "spins along [0.09 0 1]": {"V": -0.021, "Fe1": 0.048, "Fe2": 0.051, "Co1": 0.065, "Co2": 0.068}}}, "structure": {"cell": {"a": 8.982, "b": 2.915, "c": 8.536, "beta": 109.13}, "sites": [["V", "4i", 0.3328, 0, 0.7768], ["Fe", "2a", 0, 0, 0], ["Fe", "4i", 0.3367, 0, 0.4477], ["Co", "4i", 0.0037, 0, 0.6664], ["Co", "4i", 0.3349, 0, 0.1078]], "relaxed_in": "r²SCAN", "starting_structure": "a calculated one from the Alexandria database"}, "ground_state": {"method": "r²SCAN", "program": "dft", "energy_above_hull_meV_per_atom": 120, "magnetic_order": "ferrimagnetic"}, "notes_on_the_results": {"notes": ["Spin–orbit coupling is added to the collinear state by second variation. In r²SCAN the spin moments within atomic spheres are V −1.21, Fe1 2.66, Fe2 2.81, Co1 1.89, Co2 1.87 μB. The magnetic atoms are taken to be those of V, Fe1, Fe2, Co1 and Co2.", "The easiest direction is b. Spins along [0.09 0 1] cost 0.051 meV per magnetic atom more, and along [401], the hardest, 0.066. The barrier between the first two is K = 0.69 MJ/m³, to within about 0.01 from the k-points and how they are summed.", "In meV per magnetic atom, the energy along [0.09 0 1] less that along b is made of +0.0316 from spin–orbit coupling in second variation with smearing, +0.0004 from removing the smearing and +0.0188 from the dipolar fields between the atoms (without a sample's shape). Half the change in each element's spin–orbit energy is V +0.0045, Fe +0.0065, Co +0.0199. That splits what two elements cause together equally between them, and would add up to the first part if second order were exact.", "Orbital moments are means over a site's atoms, projected on orthogonalised (Löwdin) atomic orbitals, in second variation, and positive where parallel to the atom's spin.", "The dipolar part is summed over the spin density of the run without spin–orbit coupling. It leaves out each atom's field on itself, taking an atom to be all the points that lie nearest to it. With touching spheres as the atoms, it would be +0.0186 meV per magnetic atom, in place of +0.0188.", "In its projected form, r²SCAN sees the spin density only along the direction that is being tested, so a tilt of the spins away from that direction has no exchange field. Symmetry lets the spins cant when they lie along some of these directions. The projected form leaves out the energy of that canting, which can exceed the whole anisotropy, and reverse its sign.", "The finest k-mesh has 3,456 points. The directions' energies are summed on it by tetrahedra, which have no smearing but converge more slowly with the k-mesh. The density, the spin and orbital moments and the elements' shares have a Gaussian smearing of 0.1 eV. The PAW data and the cutoff, of 561 eV, are the defaults of the DFT code.", "The remaining notes are on the crystal's structure and ground state.", "The crystal's relaxation moved far from the starting structure."]}, "run_times": {"this_property": ["r²SCAN single point (9 atoms, 432 k-points, spin-polarised): 25 s on 8 vCPUs (Intel Xeon).", "NumPy and SciPy, dipolar sum over the spin density: 3 s on 8 vCPUs (Intel Xeon).", "r²SCAN single point with force-theorem magnetic anisotropy, continued from the converged state (9 atoms, 432 k-points, 3,456-point k-mesh for the non-self-consistent bands, spin-polarised): 5.0 min on 8 vCPUs (Intel Xeon).", "Together these used 43 vCPU-minutes."]}}